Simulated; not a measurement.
{"formula": "CuNb13O33", "space_group": "C2/m", "property": "point defect", "of": {"defect": "O vacancy", "site": ["O", "4i", 0.1959, 0, 0.5267]}, "method": {"name": "DD-RSH-CAM supercell at one k-point, with the atoms held where r²SCAN left them after a search in PBEsol, and corrected for its size", "program": "VASP 6.6.1, with our DFT code for the band gap and the permittivities, and pydefect 0.10.1 for the correction", "known_error": "Seven anion vacancies' levels were 0.2 eV from measured ones on average."}, "notes": ["A shallow level's depth isn't the hybrid's own, since the model takes its mass and permittivity from the study in r²SCAN.", "The remaining notes are on the crystal's structure and ground state.", "r²SCAN binds monovalent Cu in oxides too weakly against divalent Cu and the metal, by about 0.1 eV for each Cu atom in our test against measurement. So it makes Cu₂O unstable against CuO and Cu, though the real one is stable.", "r²SCAN puts Cu's and Ag's filled d levels too high, so such a compound's gap is typically 0.8 to 1.5 eV too narrow, and can close."], "caution": "Some of these results are doubtful; see the notes after them.", "structure": {"cell": {"a": 22.619, "b": 3.811, "c": 15.502, "beta": 91.55}, "sites": [["Cu", "2a", 0, 0, 0], ["Nb", "2c", 0, 0, 0.5], ["Nb", "4i", 0.0694, 0, 0.7285], ["Nb", "4i", 0.088, 0, 0.1805], ["Nb", "4i", 0.1389, 0, 0.9665], ["Nb", "4i", 0.156, 0, 0.4082], ["Nb", "4i", 0.2242, 0, 0.6384], ["Nb", "4i", 0.2927, 0, 0.8726], ["O", "2d", 0, 0.5, 0.5], ["O", "4i", 0.0125, 0, 0.2116], ["O", "4i", 0.0345, 0, 0.6198], ["O", "4i", 0.0731, 0, 0.0486], ["O", "4i", 0.0825, 0, 0.4531], ["O", "4i", 0.102, 0, 0.8649], ["O", "4i", 0.129, 0, 0.2896], ["O", "4i", 0.1526, 0, 0.6931], ["O", "4i", 0.1821, 0, 0.113], ["O", "4i", 0.1959, 0, 0.5267], ["O", "4i", 0.2235, 0, 0.9307], ["O", "4i", 0.2512, 0, 0.3624], ["O", "4i", 0.2664, 0, 0.7637], ["O", "4i", 0.3201, 0, 0.5989], ["O", "4i", 0.3456, 0, 0.0028], ["O", "4i", 0.3884, 0, 0.8336], ["O", "4i", 0.4294, 0, 0.2536]], "relaxed_in": "r²SCAN", "starting_structure": "a measured one from the Crystallography Open Database"}, "values": {"host_band_gap_eV": 3.02, "stable_charges": [2, 1, 0], "further_charges_may_be_stable": true, "transition_levels": [{"charges": "+2/+1", "above_valence_band_eV": 3.02, "below_conduction_band_eV": 0.0, "kind": "shallow donor"}, {"charges": "+1/0", "above_valence_band_eV": 3.02, "below_conduction_band_eV": 0.0, "kind": "shallow donor"}]}, "ground_state": {"method": "r²SCAN", "program": "our DFT code", "energy_above_hull_meV_per_atom": 3, "magnetic_order": "none"}, "notes_on_the_results": {"notes": ["By its imaginary polar vibration the perfect crystal would distort at 0 K, and these numbers are for the undistorted form.", "Charges from +2 to 0 were calculated, in a supercell of 141 atoms whose images lie 11.4 Å apart. There, at one mean-value k-point, away from Γ, VASP relaxed eight defect structures with PBEsol, and then, with r²SCAN, the best at each charge that the defect held. A relaxation stops, often at its first step in the second functional, once it is predicted to gain under 4 meV more in the first or 8 meV in the second, and that gain is counted. One that runs out of steps may have up to 50 meV left. The size correction (after Kumagai and Oba) uses a static permittivity taken as 42 to over 200 by axis. In our DFT code's perturbation theory with r²SCAN a polar vibration is imaginary, at 131i cm⁻¹, so the crystal has no static permittivity of its own, and that vibration is taken as real and very soft. Of three sites it is on the one that is lowest at a charge of +2, by 1.40 and 3.54 eV in PBEsol. Its other charges were started only there, and on another site its levels may differ. Of the 17 sites that O has, only three were calculated.", "VASP then ran DD-RSH-CAM on two of the defect's structures and on the perfect cell, with the atoms held. Those are the states that were stable in r²SCAN or might become so, and the hybrid hasn't tested any other charge. The valence-band top is the perfect cell's highest level, moved by r²SCAN's step from its k-point to the true top, and the gap of 3.0 eV is DD-RSH-CAM's by our DFT code. DD-RSH-CAM's share of exact exchange falls from 100% at short range to 19% at long range, which is the inverse of the crystal's electronic permittivity, and is half way between at 0.4 Å. Where a band edge is made of d levels whose shell isn't full, DD-RSH-CAM's gap can be far too wide: by 1 to 3 eV in the monoxides from MnO to NiO (Liu et al., 2020, J. Phys.: Condens. Matter 32, 015502). In our tests it is 0.7 eV too wide in TiO₂, whose shell is empty, and in LiCoO₂, whose cobalt has no moment, it is 6.5 eV where HSE06 gives 4.2. In our tests DD-RSH-CAM gives Cu₂O its measured gap, but makes those of CuCl, CuBr and CuI 0.5 to 0.8 eV too wide.", "As the Fermi level rises through the gap, the defect's charge goes from +2 to +1, then 0. (+2/+1) is shallow: no deeper state of its electron was found, and a hydrogen-like model with a calculated band mass of 0.83 free-electron masses binds it by under 0.01 eV. (+1/0) is shallow: no deeper state of its electron was found, and a hydrogen-like model with a calculated band mass of 0.83 free-electron masses binds it by under 0.01 eV. No negative state was found to be stable in the gap.", "Counting from the valence-band top, the study from r²SCAN's energies, in HSE06's gap of 2.0 eV, has (+2/+1) shallow, under 0.01 eV from the conduction-band bottom by a hydrogen-like model; (+1/0) shallow, under 0.01 eV from the conduction-band bottom by a hydrogen-like model.", "At a charge of +2, its 2 nearest Nb (at first 1.83 to 2.02 Å away) move about 0.3 Å outwards.", "In DD-RSH-CAM some of the charge is in a band at a charge of +1, so that state is left out.", "At a charge of +2, DD-RSH-CAM leaves a force of 0.8 eV/Å, net of any in the perfect cell, on an atom, so that state might gain up to some tenths of an eV by relaxing.", "No run was made at a negative charge, since the search stops where PBEsol shows no level of the defect's own for more electrons, so such a state isn't ruled out.", "These further numbers aren't settled. A state at a charge of +1 isn't counted, since some of the charge is in a band. If it is counted, then by DD-RSH-CAM's own states, at +2 and +1, (+2/+1) lies 0.36 eV below the conduction-band bottom. The energy of so spread an electron depends on the cell. At its one k-point, the perfect crystal's lowest empty level lies 0.00 eV above the conduction-band bottom, and the electron gains up to 0.27 eV by exchange with itself."]}, "run_times": {"this_property": ["Our DFT code, r²SCAN DFPT permittivity and Born charges with their ground state (47 atoms, 40 k-points, further k-points of its own for the field's response): 2.7 min on 16 vCPUs (AMD EPYC).", "Our DFT code, RPA@r²SCAN dielectric matrix at one q-point with its ground state (47 atoms, 3 k-points, 2,786 empty bands, 100 eV screening cutoff): 5.2 min on 16 vCPUs (AMD EPYC).", "Our DFT code, DD-RSH-CAM single point (47 atoms, 20 k-points): 5.2 min on 32 vCPUs (Intel Xeon).", "Our DFT code, DD-RSH-CAM's screened stand-in single point with band energies (47 atoms, 20 k-points, bands at 3 k-points): 8.6 min on 32 vCPUs (Intel Xeon).", "Our DFT code, r²SCAN single point (47 atoms, 20 k-points): 11 s on 16 vCPUs (AMD EPYC).", "Our DFT code, HSE06 single point with band energies (47 atoms, 20 k-points, bands at 3 k-points): 8.5 min on 32 vCPUs (Intel Xeon).", "Our DFT code, r²SCAN single point with band energies (47 atoms, 40 k-points, bands at 4 k-points): 11 s on 16 vCPUs (AMD EPYC).", "Our DFT code, r²SCAN DFPT Γ-point phonons, permittivity and Born charges with their ground state (47 atoms, 40 k-points, further k-points of its own for the field's response): 9.4 min on 16 vCPUs (AMD EPYC).", "pydefect, finite-size charge corrections, 9 runs: 2 to 6 s each on 4 vCPUs, summing to 31 s.", "Its runs, timed or not, include those on the perfect crystal, and the semilocal search for the defect's structures."]}}